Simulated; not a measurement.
{"material": "NbS on AlN(0001)", "family": "contacts to nitride semiconductors", "design": {"semiconductor": "AlN", "face": "(0001)", "contact": "NbS"}, "name": "NbS on AlN(0001)", "semiconductor": "AlN", "semiconductor_face": "(0001)", "contact": "NbS", "contact_structure": "relaxed from COD 1539266", "contact_space_group": "P6_3/mmc", "spin": "none, so any magnetic order is left out", "terminating_element": null, "segregated_element": null, "method": "Periodic cells of alternating semiconductor and contact, each with two interfaces and its own orientation of the contact, which takes the strain. The learned potential PET-MAD chose each cell's endings and arrangement. Our DFT code then relaxed all but the semiconductor's middle in r²SCAN (PAW, 480 eV). A barrier joins r²SCAN's Fermi level to the bulk's HSE06 band edges through the electrostatic potential in that middle, with spin–orbit coupling in the valence edge. It is the named face's, and the interface energy is the mean of that face's and the opposite one's. The interface energy is against the bulk semiconductor and the strained contact, whose strain energy is the learned potential's, at the chemical potentials given, which are in the middle of any range that is left free, and against the pure element for any added atoms. That with no reservoir has each cell at the potentials that favour it least, of those that the two crystals allow. A relaxation has settled once its forces are under 0.12 eV/Å and the next step promises under 0.03 eV, or once they are under 0.35 eV/Å and two steps have gained under 0.03 eV.", "check_against_measurements": {"summary": "This method failed its comparison with measurements on such contacts. Against published electron barriers of 13 contacts on GaN and AlN, it was 1.16 eV off (root mean square), though studies of n-type and p-type layers differ by more than that among themselves. Within one study, the difference between two contacts was 1.00 eV off, which is worse than the 0.42 eV of predicting none. AlGaN₂, BN, most compounds and interface energies are unchecked. That comparison came before the search was made to favour stoichiometric faces, and a rerun of most of its cases was still worse than predicting none. The calculated gaps of GaN and AlN are 3.15 and 5.61 eV, against a measured 3.43 (Liu et al., MRS Proceedings) and 6.02 (Physical Review B 82, 075208, 2010). So these values are this method's, and aren't known to be a real contact's.", "properties": {}}, "notes": ["with one cell, the barrier is that of the arrangement found, and another search could give a different one", "on this polar face the barrier is rough, as the potential's slope in the semiconductor's middle is followed in a straight line to the face", "every interface is clean and at 0 K; the search lets the outer 3 to 4 Å of each crystal mix, which for a reactive metal can take up most or all of the contact, as that may be only 11 Å thick", "the search is short and can miss the lowest arrangement, and the barriers have no image lowering or band bending", "the k-mesh is shifted to leave out the zone's centre, so states at a band's very edge aren't sampled; a negative barrier means that the Fermi level lies in the band, and its size is rough", "VASP supplied the band edges' small steps from the k-mesh to the true extrema, and the spin–orbit shift", "in choosing the cells, any more or less N than a stoichiometric face has was priced at whichever end of the semiconductor's range of chemical potentials favours it least", "the search could add or remove outer atoms, so the element that meets the contact needn't be the one that usually ends this face"], "electron_barrier_eV": 0.68, "hole_barrier_eV": 4.93, "hse06_band_gap_eV": 5.61, "interface_energy_J_per_m2": 1.24, "interface_energy_with_no_reservoir_J_per_m2": 1.93, "values_are": "means over the cells", "cells_without_a_result": 0, "barrier_standard_error_eV": 0.27, "barrier_standard_error_is": "from the 0.27 eV by which such a contact's cells usually scatter", "chemical_potentials_against_the_elements_eV": {"Al": -1.63, "N": -1.63, "Nb": -1.07, "S": -1.07}, "cells": [{"contact_face": "(0001)", "contact_strains_percent": [-5.8, -5.8], "area_angstrom2": 25.1, "formula": "Al27N27Nb13S15", "electron_barrier_eV": 0.68, "hole_barrier_eV": 4.93, "interface_energy_J_per_m2": 1.24, "rough_electron_barrier_at_the_opposite_face_eV": 2.94, "k_mesh": [6, 6, 1], "largest_force_eV_per_angstrom": 0.051, "relaxation_settled": true, "thickest_mixed_layer_angstrom": 0.0, "contact_atoms": 28, "contact_atoms_over_3.6_angstrom_from_the_semiconductors": 21, "structure_from_the_learned_potential": {"lattice_angstrom": [[0.0, 5.38, 0.0], [-4.659, -2.69, 0.0], [-1.55, -2.688, 39.96]], "species": ["S", "S", "S", "Nb", "N", "N", "N", "Al", "Al", "Al", "N", "N", "N", "Al", "Al", "Al", "N", "N", "N", "Al", "Al", "Al", "N", "N", "N", "Al", "Al", "Al", "N", "N", "N", "Al", "Al", "Al", "N", "N", "N", "Al", "Al", "Al", "N", "N", "N", "Al", "Al", "Al", "N", "N", "N", "Al", "Al", "Al", "N", "N", "N", "Al", "Al", "Al", "S", "S", "S", "Nb", "Nb", "Nb", "S", "S", "S", "Nb", "Nb", "Nb", "S", "S", "S", "Nb", "Nb", "Nb", "S", "S", "S", "Nb", "Nb", "Nb"], "cartesian_positions_angstrom": [[-1.531, -0.887, -13.283], [-3.103, 1.765, -13.282], [-0.019, 1.801, -13.284], [-3.108, 3.577, -11.634], [-4.565, -2.638, -10.292], [-1.649, 2.74, -10.289], [-3.105, -0.112, -10.288], [-0.094, 1.846, -9.653], [-1.459, -0.846, -9.653], [-3.107, 1.678, -9.651], [-0.019, 1.802, -7.781], [-1.534, -0.888, -7.781], [-3.106, 1.771, -7.78], [-1.563, 2.694, -7.164], [-3.106, -0.013, -7.164], [-4.65, -2.685, -7.163], [-3.106, -0.005, -5.282], [0.003, 0.0, -5.281], [-1.556, 2.69, -5.281], [-0.001, 1.793, -4.671], [-1.552, 4.483, -4.671], [-3.106, 1.791, -4.671], [0.0, 1.793, -2.781], [-1.553, 4.483, -2.781], [-3.106, 1.793, -2.781], [-3.106, 0.0, -2.193], [0.0, 0.0, -2.193], [-1.553, 2.69, -2.193], [-3.106, 0.0, -0.294], [0.0, 0.0, -0.294], [-1.553, 2.69, -0.294], [0.0, 1.793, 0.294], [-1.553, 4.483, 0.294], [-3.106, 1.793, 0.294], [0.0, 1.793, 2.193], [-1.553, 4.483, 2.193], [-3.106, 1.793, 2.193], [-3.106, 0.0, 2.781], [0.0, 0.0, 2.781], [-1.553, 2.69, 2.781], [-3.106, 0.0, 4.699], [0.0, 0.0, 4.699], [-1.553, 2.69, 4.699], [0.0, 1.794, 5.256], [-1.553, 4.483, 5.256], [-3.106, 1.794, 5.256], [0.001, 1.794, 7.184], [-1.552, -0.895, 7.183], [-3.104, 1.795, 7.184], [0.001, 0.001, 7.72], [-3.105, 0.002, 7.72], [-1.551, 2.692, 7.72], [-3.105, 0.002, 9.67], [0.001, 0.002, 9.67], [-1.552, 2.692, 9.67], [0.001, 1.796, 10.184], [-1.552, -0.894, 10.184], [-3.105, 1.796, 10.184], [-3.101, 1.796, 12.511], [-1.548, 4.486, 12.511], [-4.654, -0.894, 12.511], [-3.102, -1.789, 14.157], [-1.549, 0.901, 14.157], [-4.655, 0.901, 14.157], [-1.548, 2.692, 16.064], [-3.1, 0.002, 16.064], [-4.653, 2.692, 16.064], [-3.1, -1.791, 17.801], [-4.653, 0.899, 17.802], [-1.547, 0.899, 17.801], [-3.1, 1.794, 19.607], [-4.652, -0.895, 19.607], [-1.546, 4.484, 19.607], [-3.1, 3.587, 21.4], [-4.653, 0.897, 21.406], [-1.547, 0.898, 21.4], [-1.548, 2.69, 23.146], [-3.098, 0.0, 23.146], [-4.653, 2.691, 23.147], [-3.101, -1.793, 25.028], [-4.652, 0.896, 25.022], [-1.547, 0.898, 25.029]]}, "structure_relaxed_in_r2scan": {"lattice_angstrom": [[0.0, 5.38, 0.0], [-4.659, -2.69, 0.0], [-1.552, -2.689, 39.861]], "species": ["S", "S", "S", "Nb", "N", "N", "N", "Al", "Al", "Al", "N", "N", "N", "Al", "Al", "Al", "N", "N", "N", "Al", "Al", "Al", "N", "N", "N", "Al", "Al", "Al", "N", "N", "N", "Al", "Al", "Al", "N", "N", "N", "Al", "Al", "Al", "N", "N", "N", "Al", "Al", "Al", "N", "N", "N", "Al", "Al", "Al", "N", "N", "N", "Al", "Al", "Al", "S", "S", "S", "Nb", "Nb", "Nb", "S", "S", "S", "Nb", "Nb", "Nb", "S", "S", "S", "Nb", "Nb", "Nb", "S", "S", "S", "Nb", "Nb", "Nb"], "cartesian_positions_angstrom": [[-1.527, -0.879, -13.29], [-3.108, 1.762, -13.29], [-0.024, 1.807, -13.291], [-3.096, 3.58, -11.67], [-4.569, -2.638, -10.23], [-1.643, 2.742, -10.237], [-3.105, -0.104, -10.229], [-0.083, 1.841, -9.65], [-1.466, -0.845, -9.646], [-3.107, 1.693, -9.646], [-0.017, 1.803, -7.742], [-1.536, -0.888, -7.741], [-3.105, 1.774, -7.741], [-1.561, 2.695, -7.171], [-3.106, -0.01, -7.172], [-4.65, -2.684, -7.172], [-3.106, -0.004, -5.264], [0.004, 0.002, -5.263], [-1.557, 2.692, -5.263], [-0.002, 1.794, -4.688], [-1.551, 4.484, -4.688], [-3.106, 1.791, -4.688], [0.0, 1.793, -2.781], [-1.553, 4.483, -2.781], [-3.106, 1.793, -2.781], [-3.106, 0.0, -2.193], [0.0, 0.0, -2.193], [-1.553, 2.69, -2.193], [-3.106, 0.0, -0.294], [0.0, 0.0, -0.294], [-1.553, 2.69, -0.294], [0.0, 1.793, 0.294], [-1.553, 4.483, 0.294], [-3.106, 1.793, 0.294], [0.0, 1.793, 2.193], [-1.553, 4.483, 2.193], [-3.106, 1.793, 2.193], [-3.106, 0.0, 2.781], [0.0, 0.0, 2.781], [-1.553, 2.69, 2.781], [-3.106, 0.0, 4.69], [0.0, -0.0, 4.69], [-1.553, 2.69, 4.69], [0.0, 1.793, 5.264], [-1.553, 4.483, 5.264], [-3.106, 1.793, 5.264], [0.0, 1.794, 7.174], [-1.552, -0.897, 7.174], [-3.106, 1.793, 7.174], [0.0, 0.0, 7.749], [-3.105, -0.0, 7.749], [-1.553, 2.69, 7.749], [-3.106, 0.0, 9.661], [0.0, -0.0, 9.662], [-1.552, 2.69, 9.662], [0.0, 1.793, 10.234], [-1.553, -0.896, 10.234], [-3.105, 1.793, 10.234], [-3.098, 1.788, 12.526], [-1.544, 4.478, 12.524], [-4.65, -0.901, 12.526], [-3.093, -1.798, 14.176], [-1.542, 0.889, 14.176], [-4.65, 0.892, 14.18], [-1.553, 2.691, 16.024], [-3.107, 0.001, 16.026], [-4.66, 2.69, 16.024], [-3.107, -1.793, 17.77], [-4.658, 0.896, 17.77], [-1.554, 0.898, 17.77], [-3.099, 1.792, 19.548], [-4.653, -0.901, 19.548], [-1.547, 4.481, 19.548], [-3.098, 3.579, 21.322], [-4.653, 0.894, 21.31], [-1.542, 0.895, 21.323], [-1.544, 2.692, 23.072], [-3.108, 0.002, 23.07], [-4.656, 2.683, 23.072], [-3.098, -1.8, 24.879], [-4.655, 0.896, 24.893], [-1.543, 0.894, 24.879]]}}], "notes_on_the_results": {"notes": ["the search could add or remove atoms at the chemical potentials given, as if from a reservoir, and the interface energy includes what that gained; had the two crystals been their only source, with pure elements left over, the same cells would give 1.93 J/m², or less if those elements reacted in turn"]}, "run_times": ["structure search with the learned potential PET-MAD, 2 runs (82 to 193 atoms): 462 to 826 s each on 16 vCPUs (AMD EPYC).", "r²SCAN relaxation in our DFT code (82 atoms): 177 s on 16 vCPUs (AMD EPYC).", "r²SCAN single point in our DFT code (82 atoms): 234 s on 16 vCPUs (AMD EPYC)."]}